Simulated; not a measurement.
{"formula": "HfSiO4", "space_group": "I4_1/amd", "property": "point defect", "of": {"defect": "Nb on Hf's site"}, "method": {"name": "DD-RSH-CAM supercell at one k-point, with the atoms relaxed from where r²SCAN left them after a search in PBEsol, and corrected for its size, with r²SCAN's changes of energy in a larger supercell of 252 atoms", "program": "VASP 6.6.1, with our DFT code for the band gap and the permittivities, and pydefect 0.10.1 for the correction", "known_error": "Seventeen donors' levels were 0.19 eV from measured ones on average, but the six deeper than 0.1 eV were 0.4 off and the worst 1.7; those tests had no larger supercell and no relaxation in the hybrid."}, "notes": ["The remaining notes are on the crystal's structure and ground state.", "The gap in r²SCAN is typically 20 to 30% too narrow, by our tests."], "caution": "Some of these results are doubtful; see the notes after them.", "values": {"stable_charges": null, "transition_levels": null}, "structure": {"origin_choice": 2, "cell": {"a": 6.582, "c": 5.971}, "sites": [["Hf", "4a", 0, 0.75, 0.125], ["Si", "4b", 0, 0.25, 0.375], ["O", "16h", 0, 0.0654, 0.1949]], "relaxed_in": "r²SCAN", "starting_structure": "a measured one from the Crystallography Open Database"}, "ground_state": {"method": "r²SCAN", "program": "our DFT code", "energy_above_hull_meV_per_atom": 0, "magnetic_order": "none"}, "notes_on_the_results": {"notes": ["Charges from +1 to −3 were calculated, in a supercell of 96 atoms whose images lie 11.1 Å apart. There, at one mean-value k-point, away from Γ, VASP relaxed 21 defect structures with PBEsol, and then, with r²SCAN, the best at each charge that the defect held. A relaxation stops, often at its first step in the second functional, once it is predicted to gain under 4 meV more in the first or 8 meV in the second, and that gain is counted. One that runs out of steps may have up to 50 meV left. The size correction (after Kumagai and Oba) uses a static permittivity of 11.6.", "VASP then relaxed the perfect cell and five of the defect's structures in DD-RSH-CAM, on the same lattice. The perfect cell's atoms moved by up to 0.01 Å, which gained 0.12 eV, and the defect's structures were given the same moves beforehand. The valence-band top is the perfect cell's highest level, moved by r²SCAN's step from its k-point to the true top. The gap of 8.92 eV is DD-RSH-CAM's by our DFT code on r²SCAN's structure, less the 0.03 eV by which relaxing narrowed it at the cell's k-point. These values leave out spin–orbit coupling, which hardly changes the ground state's gap. DD-RSH-CAM's share of exact exchange falls from 100% at short range to 27% at long range, which is the inverse of the crystal's electronic permittivity, and is half way between at 0.3 Å. Where a band edge is made of d levels whose shell isn't full, DD-RSH-CAM's gap can be far too wide: by 1 to 3 eV in the monoxides from MnO to NiO (Liu et al., 2020, J. Phys.: Condens. Matter 32, 015502). In our tests it is 0.7 eV too wide in TiO₂, whose shell is empty, and in LiCoO₂, whose cobalt has no moment, it is 6.5 eV where HSE06 gives 4.2.", "With r²SCAN, VASP also relaxed the states that are stable or nearly so in a larger supercell, of 252 atoms whose images lie 14.5 Å apart, and corrected them likewise. That changed their energies by 0.00 eV at +1, −0.01 eV at 0, +0.02 eV at −1, −0.09 eV at −2 and −0.01 eV at −3. DD-RSH-CAM wasn't run in that cell, and its energies at those charges are given the same changes.", "Its levels in DD-RSH-CAM aren't settled, since not every run finished soundly.", "Counting from the valence-band top, the study from r²SCAN's energies, in HSE06's gap of 7.2 eV, has (+1/0) at 3.83 eV; (0/−1) at 5.39 eV; (−1/−3) at 7.18 eV. That puts (+1/0) 3.41 eV, (0/−1) 1.86 eV and (−1/−3) 0.06 eV below HSE06's conduction-band bottom.", "These further numbers aren't settled. By DD-RSH-CAM's own states, at +1, 0, −1 and −3, (+1/0) lies 4.33 eV above the valence-band top, (0/−1) lies 2.82 eV below the conduction-band bottom and (−1/−3) lies 0.32 eV below the conduction-band bottom."]}, "run_times": {"this_property": ["Our DFT code, r²SCAN DFPT permittivity and Born charges with their ground state (12 atoms, 4×4×4 k-mesh, further k-points of its own for the field's response): 7 s on 4 vCPUs (AMD EPYC 9R45).", "Our DFT code, RPA@r²SCAN dielectric matrix at one q-point with its ground state (12 atoms, 4 k-points, 1,161 empty bands, 150 eV screening cutoff): 13 s on 16 vCPUs (AMD EPYC).", "Our DFT code, DD-RSH-CAM single point (12 atoms, 45 k-points): 21 s on 16 vCPUs (AMD EPYC).", "Our DFT code, DD-RSH-CAM's screened stand-in single point with band energies (12 atoms, 45 k-points, bands at 6 k-points): 49 s on 16 vCPUs (AMD EPYC).", "Our DFT code, r²SCAN single point (12 atoms, 4×4×4 k-mesh): 4 s on 4 vCPUs (AMD EPYC 9R45).", "Our DFT code, HSE06 single point with band energies (12 atoms, 45 k-points, bands at 6 k-points): 41 s on 16 vCPUs (AMD EPYC).", "Our DFT code, r²SCAN single point with band energies (12 atoms, 192 k-points, bands at 4 k-points): 10 s on 4 vCPUs (AMD EPYC).", "Our DFT code, r²SCAN DFPT Γ-point phonons, permittivity and Born charges with their ground state (12 atoms, 4×4×4 k-mesh, further k-points of its own for the field's response): 31 s on 4 vCPUs (AMD EPYC 9R45).", "pydefect, finite-size charge corrections, 29 runs: 1 to 3 s each on 4 vCPUs, summing to 68 s.", "Its runs, timed or not, include those on the perfect crystal, and the semilocal search for the defect's structures."]}}